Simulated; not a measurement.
{"formula": "Sb4(P2Se6)3", "space_group": "P2_1/c", "property": "point defect", "of": {"defect": "interstitial H"}, "method": {"name": "r²SCAN+rVV10 supercell at one k-point, searched from several starting structures in PBEsol, corrected for its size, and set against HSE06's band edges", "program": "VASP 6.6.1, with our DFT code for the band edges and the permittivity, and pydefect 0.10.1 for the correction", "known_error": "This sort of defect wasn't checked systematically, but donors' levels deeper than 0.1 eV were 0.4 eV from measured ones on average, and anion vacancies' 0.6 eV; formation energies were 0.5 eV off for Schottky and Frenkel pairs, nearly all in halides, and a like calculation of neutral oxygen vacancies was 0.8 eV off."}, "notes": ["Charges from +1 to −1 were calculated, in a supercell of 112 atoms whose images lie 12.1 Å apart. There, at one mean-value k-point, away from Γ, VASP relaxed 14 defect structures with PBEsol, and then, with r²SCAN+rVV10, the best at each charge that the defect held. A relaxation stops, often at its first step in the second functional, once it is predicted to gain under 4 meV more in the first or 8 meV in the second, and that gain is counted. One that runs out of steps may have up to 50 meV left. The size correction (after Kumagai and Oba) uses a static permittivity of 13 to 50 by axis.", "H₂ is taken as no richer than at 1000 K and 1 bar, and all else is at 0 K.", "Only its likeliest places were calculated, so a lower one may have been missed. Only the nearest neighbours are listed, so longer bonds may be left out.", "The remaining notes are on the crystal's structure and ground state.", "The gap in r²SCAN+rVV10 is typically 20 to 30% too narrow, by our tests."], "caution": "Some of these results are doubtful; see the notes after them.", "structure": {"cell": {"a": 9.553, "b": 7.49, "c": 22.884, "beta": 113.64}, "sites": [["Sb", "4e", 0.0531, 0.0906, 0.343], ["Sb", "4e", 0.3896, 0.2129, 0.6422], ["P", "4e", 0.0752, 0.0704, 0.1439], ["P", "4e", 0.2472, 0.6491, 0.6856], ["P", "4e", 0.4229, 0.5477, 0.9513], ["Se", "4e", 0.1255, 0.1526, 0.0608], ["Se", "4e", 0.1483, 0.0537, 0.8811], ["Se", "4e", 0.1491, 0.2258, 0.7176], ["Se", "4e", 0.1578, 0.6498, 0.1077], ["Se", "4e", 0.1985, 0.5766, 0.9575], ["Se", "4e", 0.2242, 0.7487, 0.2698], ["Se", "4e", 0.4327, 0.1423, 0.3829], ["Se", "4e", 0.4739, 0.5356, 0.7025], ["Se", "4e", 0.4823, 0.1834, 0.053]], "relaxed_in": "r²SCAN+rVV10", "starting_structure": "a calculated one from the Materials Project"}, "values": {"host_band_gap_eV": 2.07, "stable_charges": [1, -1], "transition_levels": [{"charges": "+1/-1", "above_valence_band_eV": 1.26, "below_conduction_band_eV": 0.81}], "formation_energy_with_fermi_level_at_valence_band_top_eV": {"+1": 0.1, "-1": 2.63}, "formation_energy_with_fermi_level_in_mid_gap_eV": 1.14, "growth_for_these_energies": {"favours_the_defect": "most", "chemical_potentials_from_elements_at_0_K_eV": {"H": -0.71}, "in_equilibrium_with": ["H₂ gas at 1000 K and 1 bar"]}}, "ground_state": {"method": "r²SCAN+rVV10", "program": "our DFT code", "energy_above_hull_meV_per_atom": 0, "magnetic_order": "none"}, "notes_on_the_results": {"notes": ["Aligned by the mean electrostatic potential, HSE06's valence-band top lies 0.24 eV below r²SCAN+rVV10's, and its conduction-band bottom 0.18 eV above r²SCAN+rVV10's, whose gap is 1.65 eV with the supercell's settings. These values leave out spin–orbit coupling, which narrows the ground state's gap by 0.04 eV. Unless it is said below, a deep level stays put while those edges move, so its depth changes by that edge's shift.", "The level (+1/−1) takes more than one electron at once (negative U), and there the charge 0 lies 0.53 eV higher with its electron self-trapped (and its self-interaction taken out).", "At a charge of +1, it has 1 Se at 1.52 Å. At a charge of −1, it has 1 Se at 1.46 Å, and one Se atom has moved 0.9 Å towards it.", "These further numbers aren't settled. The distortion that traps the electron costs 0.38 eV, so that its light would peak at 1.41 eV.", "H is bonded at −1 as it is at +1, so it isn't a hydride there, and the two electrons are on the host.", "With the Fermi level at the valence-band top, the formation energy is 1.90 eV at a charge of 0. By these runs that charge is never stable."]}, "run_times": {"this_property": ["Our DFT code, r²SCAN single point, 2 runs (56 atoms): 18 s (9 k-points) and 47 s (32 k-points) on 16 vCPUs (AMD EPYC).", "Our DFT code, r²SCAN single point with band energies, 4 runs (56 atoms): from 33 s (18 k-points, bands at 4 k-points) to 1.9 min (9 k-points, bands at 32 k-points) on 16 vCPUs, summing to 4.7 min.", "Our DFT code, HSE06 single point with band energies (56 atoms, 4 k-points, bands at 3 k-points): 2.7 h on 32 vCPUs (AMD EPYC).", "Our DFT code, r²SCAN DFPT Γ-point phonons, permittivity and Born charges with their ground state (56 atoms, 12 k-points, 24-point k-mesh for the density and further k-points of its own for the field's response): 22 min on 16 vCPUs (AMD EPYC).", "Our DFT code, r²SCAN DFPT Γ-point phonons with their ground state (56 atoms, 40 k-points): 34 min on 16 vCPUs (AMD EPYC).", "pydefect, finite-size charge corrections, 32 runs: 2 to 8 s each on 4 vCPUs, summing to 2.2 min.", "Its runs, timed or not, include those on the perfect crystal, and any on an element, but not those behind its hull of competing phases."]}}